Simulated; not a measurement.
{"formula": "UPt2Ge2", "space_group": "P4/nmm", "property": "Bader charges", "method": {"name": "r²SCAN, with Bader's analysis of the density", "program": "our DFT code", "known_error": "In our tests on over 100 crystals, our DFT code's and VASP's mean charges of an element differed by 0.01 e in the median, and by about 0.3 e at most, in perchlorates, where our DFT code's match a calculation with all the electrons."}, "notes": ["Sites are numbered by element in the order of the structure's list, and are given only where an element's atoms differ by 0.05 e or more.", "A Bader charge is not an oxidation state: in a salt it's usually smaller, and in an alloy it also counts how the atoms share the space.", "Our own script averages the atoms' charges, and gives any maximum of the density on a bond between two like atoms of a non-metal or metalloid to those atoms.", "Electrons between the atoms, as in an electride, count as an atom's unless the density has a maximum there.", "The values leave out spin–orbit coupling.", "The remaining notes are on the crystal's structure and ground state.", "A partly filled 5f shell has several states in r²SCAN, and a calculation can end in one that is up to 0.1 eV per atom above the lowest, with another gap and another ranking of the magnetic orders. In our tests, r²SCAN's volumes for metals with moments on uranium ran from 4% too small to 7% too large.", "DFT can miss strong correlation in the 5f bands of uranium, so the real states at the Fermi level may be quite different.", "r²SCAN can give a metal moments that are too large, or that the real one lacks, and can choose the wrong order."], "caution": "The crystal's structure or ground state is in some doubt; see the notes after the results.", "structure": {"origin_choice": 2, "cell": {"a": 4.388, "c": 9.754}, "sites": [["U", "2c", 0.25, 0.25, 0.2507], ["Pt", "2a", 0.75, 0.25, 0], ["Pt", "2c", 0.25, 0.25, 0.6202], ["Ge", "2b", 0.75, 0.25, 0.5], ["Ge", "2c", 0.25, 0.25, 0.8694]], "relaxed_in": "r²SCAN", "starting_structure": "a calculated one from the Materials Project"}, "values": {"mean_charges_e": {"U": 1.72, "Pt": -1.16, "Ge": 0.3}, "charges_of_unlike_sites_e": {"Pt1": -1.0, "Pt2": -1.32}, "mean_basin_volumes_Å3": {"U": 21.3, "Pt": 21.7, "Ge": 14.6}}, "ground_state": {"method": "r²SCAN", "program": "our DFT code", "energy_above_hull_meV_per_atom": 12, "magnetic_order": "antiferromagnetic"}, "notes_on_the_results": {"notes": ["The remaining notes are on the crystal's structure and ground state.", "The crystal lies 12 meV per atom above another structure of this formula, one from our own calculations in space group P2_1/c.", "The ground state's moments on uranium are the spins alone, without the orbital moments that spin–orbit coupling brings. The real moments on uranium, and their order, may be quite different, and in many such metals they vanish.", "In its magnetic order, a distortion strains the crystal by up to 0.5%, which is averaged out in the structure that is given."]}, "run_times": {"this_property": ["Our DFT code, r²SCAN single point with Bader charges (20 atoms, 240 k-points, spin-polarised): 69 s on 16 vCPUs (AMD EPYC)."]}}